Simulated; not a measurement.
{"material": "amorphous Hf₆₄Si₃₆ oxide", "nominal_atomic_percent": {"Hf": 21.33, "O": 66.67, "Si": 12.0}, "how_its_cells_were_made": "The learned potential PET-MAD-S 1.6 cooled 6 melts of about 100 atoms (starting temperature 4100 to 4500 K) at 89 to 99 K/ps, with its pressure corrected to DFT's, to 45% of their starting temperature, and then to 300 K in a few ps. VASP, in r²SCAN+rVV10 without spin, then relaxed each glass's atoms and volume at 0 K. Springs kept the hot anions from pairing. So fast a quench leaves more disorder than a real glass has, and the composition may really crystallise or unmix.", "cell": "Number 1 of 6. One cell's values scatter about the glass's.", "atoms_in_the_cell": {"Hf": 21, "O": 66, "Si": 12}, "structure": {"method": "A learned potential's quench, last relaxed in r²SCAN+rVV10 by our DFT code.", "cubic_cell_side_angstrom": 10.902, "positions_angstrom": {"Hf": [[8.74, 5.43, 9.81], [4.59, 1.09, 3.54], [1.55, 6.69, 4.99], [10.42, 6.89, 7.46], [5.91, 3.9, 10.73], [0.81, 3.93, 7.46], [6.06, 10.11, 6.39], [8.15, 5.24, 5.01], [2.93, 0.53, 0.29], [7.61, 6.41, 2.11], [7.4, 9.92, 1.9], [8.57, 1.98, 0.89], [0.55, 9.94, 8.12], [8.08, 8.74, 8.94], [10.25, 8.24, 0.36], [3.31, 8.35, 7.63], [6.26, 6.11, 7.55], [10.12, 2.47, 4.03], [6.58, 2.85, 7.64], [3.5, 0.89, 6.67], [8.72, 8.46, 5.44]], "O": [[4.41, 10.81, 5.13], [5.52, 1.31, 6.95], [8.17, 2.35, 2.97], [5.99, 10.85, 2.8], [10.25, 2.78, 1.87], [10.63, 7.87, 5.3], [4.07, 3.87, 9.95], [8.14, 3.88, 0.19], [6.11, 2.87, 1.53], [0.45, 3.0, 9.12], [0.07, 9.43, 9.96], [3.45, 7.57, 5.45], [4.79, 6.9, 3.23], [3.16, 2.12, 4.93], [10.41, 0.52, 7.34], [0.92, 4.72, 1.08], [2.17, 10.36, 7.02], [2.52, 4.85, 4.81], [9.73, 4.41, 4.29], [7.0, 8.39, 7.15], [4.92, 4.29, 7.52], [5.89, 8.74, 4.88], [10.01, 4.96, 8.29], [5.88, 6.24, 5.53], [5.83, 5.67, 1.04], [2.78, 8.69, 9.52], [7.08, 4.72, 3.27], [0.53, 5.59, 6.28], [8.11, 10.55, 6.16], [7.37, 6.89, 9.23], [1.51, 0.57, 9.54], [10.81, 0.5, 3.79], [3.28, 5.52, 1.65], [1.41, 2.15, 0.5], [2.45, 9.7, 1.01], [1.25, 6.56, 3.05], [4.51, 9.92, 7.56], [6.92, 4.57, 9.04], [3.44, 1.31, 1.97], [6.73, 8.07, 1.83], [6.19, 2.13, 9.61], [8.71, 9.58, 3.66], [9.88, 1.37, 10.44], [7.31, 4.28, 6.49], [8.22, 7.0, 3.93], [1.44, 3.07, 3.14], [9.85, 7.18, 9.44], [8.18, 1.74, 7.9], [2.91, 2.59, 7.75], [8.62, 6.59, 6.49], [0.81, 2.93, 5.6], [9.14, 0.2, 1.82], [7.11, 0.51, 0.41], [9.11, 6.39, 0.83], [9.62, 8.87, 7.53], [6.84, 10.38, 8.92], [4.14, 7.73, 0.7], [8.43, 9.05, 0.05], [10.73, 9.09, 2.12], [1.28, 7.95, 7.45], [1.52, 7.24, 0.53], [5.74, 2.6, 4.12], [2.33, 4.99, 8.18], [4.63, 0.2, 10.31], [9.03, 1.98, 5.53], [4.62, 6.98, 8.06]], "Si": [[8.97, 0.94, 6.75], [6.17, 0.52, 9.97], [2.74, 8.36, 0.17], [4.57, 6.52, 1.68], [0.47, 1.72, 10.02], [2.11, 3.32, 4.65], [10.04, 10.3, 2.93], [5.01, 7.38, 4.77], [3.58, 3.97, 8.38], [0.87, 3.21, 1.63], [6.75, 3.13, 3.01], [1.74, 6.0, 1.64]]}}, "density": {"method": "The volume that VASP's r²SCAN+rVV10 gave after the learned potential's quench.", "known_error": "It was 4% from the measured density (root mean square) in 45 oxide glasses and dense films.", "g_per_cm3": 6.59}, "thermal_conductivity": {"method": "Calculated by the harmonic theory of Allen and Feldman, in r²SCAN+rVV10 without spin, by our plane-wave PAW DFT code. That relaxed the cell's atoms again at its volume, to 0.003 eV/Å, and found its force constants by perturbation theory, at 500 eV and Γ. They were interpolated to 4×4×4 wavevectors, with the long-ranged forces of the Born charges. A mode's diffusivity sums its couplings to the others by the heat flux, and we gave that sum's delta function a Gaussian's standard deviation of 1.3 meV, which is four spacings of the lower half of the modes. The modes have Bose–Einstein statistics, and the structure is frozen at every temperature. Anharmonicity, the long free paths of sound waves, any electrons' heat and a film's interfaces are left out.", "known_error": "It usually reads low, and it failed its check on films. For about 55 bulk oxide glasses at room temperature, it gave a median 0.8 of the measured value, and 0.65 to 1.1 for eight in ten. About a quarter of those were measured as diffusivities, which we multiplied by our own heat capacities. For 19 oxide and nitride films the median was 0.8 too, but that range was 0.5 to 1.6, and it predicted the changes between one laboratory's films no better than assuming none. In–Zn and In–Ga–Zn oxides read 0.45 to 0.75, and no oxide of Hf or Zr could be checked. Other temperatures are nearly unchecked, and the cold values can be much lower still, as Si₃N₄'s was at 100 K.", "at_300_k_w_per_m_k": 0.626, "along_x_y_and_z_at_300_k_w_per_m_k": [0.612, 0.652, 0.613], "by_temperature_w_per_m_k": {"100 K": 0.332, "150 K": 0.442, "200 K": 0.522, "250 K": 0.581, "300 K": 0.626, "400 K": 0.685, "500 K": 0.721, "600 K": 0.744}}, "dielectric_response": {"method": "Perturbation theory in r²SCAN+rVV10 by our DFT code, on a shifted 2×2×2 mesh, with the ions' part from the harmonic modes at Γ. One soft mode can dominate that part in a cell.", "known_error": "These weren't themselves checked against measurements. In 356 oxide cells both constants were a median 2% above those of a method in VASP, whose static constant erred by about 25% against measured oxides. That one was 1.6 to 1.8 times too high for five of nine films with much La or Zr, and only 0.4 to 0.6 of the four highest measured constants, those of Nb₂O₅, SrTa₂O₆, LaLuO₃ and a bismuth borate.", "electronic_dielectric_constant": 3.45, "static_dielectric_constant": 12.0, "mean_born_charges_e": {"Hf": 4.75, "O": -2.15, "Si": 3.54}}, "run_times": ["r²SCAN+rVV10 relaxation, perturbation theory with a field and Allen–Feldman sums in our DFT code (99 atoms): 647 s on 16 vCPUs (AMD EPYC)."]}